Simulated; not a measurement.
{"formula": "Sr3RuO6", "space_group": "R-3", "property": "surface energy and work function", "of": {"face": "(1 0 -1 1)", "terminations": ["SrO, with O at 0.09 Å beneath it as cut", "O, with Sr at 0.19 Å beneath it as cut"]}, "method": {"name": "r²SCAN on a slab", "program": "dft", "known_error": "In our r²SCAN tests on four faces of Fe and Ni, work functions were 0.25 to 1.0 eV too low, and Fe's mean surface energy matched measurement; other magnets' are untested."}, "notes": ["The slab was started in the crystal's magnetic order, and no other was tried at the face.", "The surface stress is rough: in our test on one face of a metal, it went from 0.8 to 1.9 N/m with the mesh and the thickness.", "The moments are sizes, for each element's outermost atoms, however deep those lie. Each is within a sphere whose radius is about 0.4 of its atom's shortest bond, so a change in that bond at the face changes the value by that alone.", "The cut breaks 12.9 Sr–O (2.46 to 2.56 Å) and 2.2 Ru–O (1.93 Å) bonds per nm², for the two new faces together.", "The slab's two sides differ, so its energy and stress are their means, and any pair of numbers is in the order of the terminations.", "The slab is bare and stoichiometric. A learned potential (PET-OMat) chose its cut and starting positions, from which r²SCAN relaxed it, with its middle held. A reconstruction may have been missed, and no other thickness was tried.", "The remaining notes are on the crystal's structure and ground state.", "Without a U, r²SCAN can turn an insulating oxide or halide with moments into a metal.", "r²SCAN can give a metal moments that are too large, or that the real one lacks, and can choose the wrong order."], "caution": "The crystal's structure or ground state is in some doubt; see the notes after the results.", "values": {"mean_surface_energy_J_per_m2": 0.8, "work_function_eV": [3.24, 4.2], "mean_tensile_surface_stress_averaged_over_directions_N_per_m": -0.3, "outer_atoms_move_out_from_slab_middle_A": [{"Sr": -0.17, "O": 0.46}, {"O": -0.12}], "moment_within_spheres_of_topmost_atoms_μB": [{"Ru": 0.88}, {"Ru": 0.57}], "their_moment_within_spheres_in_the_crystal_μB": [{"Ru": 1.05}, {"Ru": 1.18}]}, "structure": {"cell": {"a": 9.814, "c": 11.336}, "sites": [["Sr", "18f", 0.0414, 0.2696, 0.2021], ["Ru", "3a", 0, 0, 0], ["Ru", "3b", 0, 0, 0.5], ["O", "18f", 0.0256, 0.1755, 0.4061], ["O", "18f", 0.0266, 0.1728, 0.9018]], "relaxed_in": "r²SCAN", "starting_structure": "a calculated one from the Alexandria database", "slab": {"atoms": 40, "thickness_A": 13.6, "surface_cell": {"a": 6.81, "b": 6.81, "gamma": 92.2}}}, "ground_state": {"method": "r²SCAN", "program": "dft", "energy_above_hull_meV_per_atom": 49, "magnetic_order": "ferromagnetic"}, "notes_on_the_results": {"notes": ["Another cut of this face gives 0.84 J/m², as the mean of its two sides.", "The remaining notes are on the crystal's structure and ground state.", "The crystal lies 49 meV per atom above another structure of this formula, one built by analogy with a form of Sr₃WO₆, in space group P1.", "The Ru ions lie on a symmetry axis and, by a rough count from the net moment, may have their d level partly filled. Uniform strains that split it led to no clearly lower state, but no run started from a Jahn–Teller distortion that alternates from ion to ion. So r²SCAN could have missed a gap that needs such a distortion, or an order of the orbitals or charges.", "The ground state leaves out spin–orbit coupling, which is strong on Ru, and can change or remove the moments, and with them the order and any gap."]}, "run_times": {"this_property": ["The learned potential PET-OMat, first guess at the structure, which DFT may not use (20 atoms): 8 s on 4 vCPUs (AMD EPYC).", "The learned potential PET-OMat, screening and relaxations of candidate slabs, 4 runs: from 1.7 min (at most 96 atoms, 1 face) to 4.8 min (at most 170 atoms, 2 faces) on 16 vCPUs, summing to 15 min.", "r²SCAN relaxation in a fixed cell, 4 runs (spin-polarised, cell with vacuum): from 4.9 min (40 atoms, 36 k-points, 6 steps) to 8.4 min (60 atoms, 24 k-points, 12 steps) on 16 vCPUs (AMD EPYC), summing to 25 min.", "r²SCAN single point, 7 runs (spin-polarised): from 1.9 min (20 atoms, 640 k-points) to 8.6 min (100 atoms, 24 k-points, cell with vacuum) on 16 vCPUs (AMD EPYC), summing to 31 min.", "Together these used 19 vCPU-hours.", "These runs were for 4 cuts of its faces together."]}}